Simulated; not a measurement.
{"title": "Diffusion of Os through Ni₂Al₃, by Ni vacancies", "series": ["Guests in Ni₂Al₃, on the Ni site", "Os in intermetallic compounds, on a host atom's site"], "method": "Plane-wave PAW DFT in our DFT code, in a neutral periodic cell of the ideal crystal, of fixed size, at 0 K, with no zero-point energy or spin–orbit coupling. The learned potential PET-MAD-S 1.6 proposed starting structures, and gives none of the values. r²SCAN relaxed them with quicker settings: a 2×2×2 k-mesh, a smearing of 0.2 eV, coarser grids, larger cores for a host's late metals, and plane waves that fade out around 390 eV. r²SCAN's energies are single points at those structures, on a 6×6×6 mesh (interpolated from a coarser one) with that cutoff at 570 eV and a search for lower electronic and magnetic states, and are extrapolated from a smearing of 0.1 eV to none. PBEsol, RPBE and optB86b-vdW gave single points on the coarse mesh, with spin only where r²SCAN has moments and with those structures stretched to each one's own lattice, and take r²SCAN's correction for the mesh.", "search": "The potential found 26 forms and tried 71 paths between them. r²SCAN then made 16 relaxations, screened the saddles that could matter by single points, and made 8 climbing-image elastic bands, from bent starts. No saddle's vibrations were calculated. The search allows one vacancy, within 5.8 Å of the guest, and at most one host atom on a wrong site, so it leaves out clusters of vacancies. This is diffusion through the perfect lattice, while in a real film grain boundaries are often much faster.", "definitions": "The migration barrier is the highest saddle of the lowest path found on which the guest can travel without end, over the defect's lowest form. The pair has to travel as a whole, so the vacancy must also get round the guest, or leave it and come back. A binding energy is positive where the two attract. The activation energies are the highest saddle over the lone guest on its site, with and without the cost of making the vacancy, and hold at low temperature while few guests are paired. But where a vacancy costs less than the binding energy, most guests on these sites are paired in equilibrium, so the one with equilibrium vacancies counts from the pair, and equals the migration barrier. Clusters aren't allowed for. A guest that prefers another sort of site has to pay that difference too. A removed host atom goes to a reservoir at either of two limits. Each is where the host meets that pure element (face-centred cubic Ni; face-centred cubic Al) or, if that comes first, where the other element's vacancies cost nothing. Each method has its own limits, which are named as in r²SCAN. These are outer bounds, which ignore antisites, the host's other compounds and any that the guest would form. A relaxation volume is by how much the defect would swell the crystal at a fixed shape (which the bulk modulus also assumes), and directions are on the conventional cell's three axes.", "known_errors": "Against measurements, the main method's activation energies with equilibrium vacancies, taken at a pure element's chemical potential or midway between the two and not at these records' narrower limits, were 51% off on average (2.25 eV, and at worst 101% too high, for Mo in MoSi₂) for 10 cases in TiC, ZrC, NbC, NiAl, MoSi₂, TiSi₂, CoSi₂ and TiN, and 9 were too high. That misses our mark for the values. The other functionals erred alike. The cell's size and the search's limits explain a part. The rest, which wasn't tested, is probably that real samples are off stoichiometry, and diffuse by clusters of defects or along boundaries. So diffusion in a real film may be many decades faster. The barrier wasn't checked apart from the other terms. In tests, a final mesh 1.6 times as dense moved 9 barriers by 0.01 eV on average (0.4% of their size, and 0.03 eV at most), and 21 vacancies' formation energies by 0.03 eV on average (1.4% of their size, and 0.13 eV at most). Cells of twice the size moved 14 barriers by 0.09 eV on average (3.0% of their size, and 0.39 eV at most), and 12 vacancies' formation energies by 0.07 eV on average (2.3% of their size, and 0.29 eV at most). VASP in our DFT code's place moved 7 barriers by 0.01 eV on average (0.3% of their size, and 0.02 eV at most), and 4 vacancies' formation energies by 0.01 eV on average (0.3% of their size, and 0.02 eV at most). The search can miss a lower path or form. Of 53 routes that a test searched again, twice as hard and with other potentials, 4 ended with a saddle or a resting form over 0.1 eV lower, and 2 with one that much higher, by up to 23% of the barrier. Binding energies are less sure in proportion. The denser mesh moved 7 of them by 0.03 eV on average (9% of their size, and 0.06 eV at most), and the larger cells moved 10 by 0.04 eV (10%, and 0.14 eV at most).", "host": {"name": "Ni₂Al₃", "structure": "Ni₂Al₃ type", "space_group": "P-3m1 (164)", "r²SCAN lattice constants, Å": [4.005, 4.005, 4.869], "r²SCAN bulk modulus, GPa": 145, "supercell": "90 sites, at least 11.96 Å from their images", "formation energy, eV per atom": {"r²SCAN": -0.64, "PBEsol": -0.62, "RPBE": -0.6, "optB86b-vdW": -0.62}, "r²SCAN mean Bader charges, e": {"Ni": -2.75, "Al": 1.83}, "r²SCAN chemical potentials, in eV from the pure elements'": {"Ni-rich": {"Ni": 0.0, "Al": -1.07}, "Al-rich": {"Ni": -1.6, "Al": 0.0}}}, "values": {"migration barrier, eV": {"r²SCAN": 2.92, "PBEsol": 2.92, "RPBE": 2.8, "optB86b-vdW": 2.85}, "vacancy's formation energy, eV": {"against pure Ni": {"r²SCAN": 2.1, "PBEsol": 2.05, "RPBE": 1.93, "optB86b-vdW": 1.96}, "Ni-rich": {"r²SCAN": 2.1, "PBEsol": 2.05, "RPBE": 1.93, "optB86b-vdW": 1.96}, "Al-rich": {"r²SCAN": 0.5, "PBEsol": 0.49, "RPBE": 0.44, "optB86b-vdW": 0.42}}, "activation energy with equilibrium vacancies, eV": {"Ni-rich": {"r²SCAN": 4.88, "PBEsol": 4.86, "RPBE": 4.63, "optB86b-vdW": 4.71}, "Al-rich": {"r²SCAN": 3.29, "PBEsol": 3.3, "RPBE": 3.14, "optB86b-vdW": 3.17}}, "binding energy of the lowest pair, eV": {"r²SCAN": 0.13, "PBEsol": 0.11, "RPBE": 0.1, "optB86b-vdW": 0.1}, "activation energy at a fixed concentration of vacancies, eV": {"r²SCAN": 2.78, "PBEsol": 2.81, "RPBE": 2.7, "optB86b-vdW": 2.75}, "r²SCAN binding energy of a pair 5.77 Å apart, partly with the quicker settings, eV": 0.01, "the path's highest hop that moves the guest": {"in which": "the guest moves 2.73 Å", "its top over the lowest pair, eV": {"r²SCAN": 2.92, "PBEsol": 2.92, "RPBE": 2.8, "optB86b-vdW": 2.85}}, "directions": "That barrier is for travel within the (0 0 1) plane or any equivalent. A vacancy that goes further than 5.8 Å from the guest wasn't tried, and might open more directions at that barrier.", "migration barrier in all three dimensions (an upper bound), eV": {"r²SCAN": 3.14, "PBEsol": 2.93, "RPBE": 2.87, "optB86b-vdW": 2.92}, "agreement": "r²SCAN, PBEsol, RPBE and optB86b-vdW put the migration barrier from 2.80 to 2.92 eV, a spread of 4% of r²SCAN's value."}, "rates": {"about": "Each is log₁₀ of a rate in s⁻¹, as ν exp(−E/kT) with that functional's energy. ν is 3.1 THz, the frequency in a sine-shaped well of the limiting hop's r²SCAN height, length and mass. That leaves out the entropy and the number of equivalent hops, which can add two or more decades, and an error of 0.1 eV is 0.75 decades at 400 °C.", "one pair's passages over the highest saddle": {"100 °C": {"r²SCAN": -26.9, "PBEsol": -26.9, "RPBE": -25.3, "optB86b-vdW": -26.0}, "400 °C": {"r²SCAN": -9.4, "PBEsol": -9.3, "RPBE": -8.4, "optB86b-vdW": -8.8}, "800 °C": {"r²SCAN": -1.2, "PBEsol": -1.2, "RPBE": -0.6, "optB86b-vdW": -0.9}}}, "the lowest form, in r²SCAN": {"form": "The guest is on a site of Ni, 0.05 Å from its centre. Empty site: Ni (4.1 Å from the guest).", "guest's nearest atoms' distances, Å": {"Al": [2.44, 2.47, 2.47, 2.48, 2.51, 2.52, 2.54, 2.55], "Ni": [2.77, 2.78, 2.78]}, "guest's Bader charge, e": -4.71, "guest's Bader volume, Å³": 35.6, "guest's moment, μB": 0.0, "relaxation volume, Å³": 5.7, "atoms around the guest (x y z from it, Å)": "Al -0.11 0.07 2.44; Al -0.02 -2.35 -0.76; Al 2.02 1.19 -0.76; Al -2.05 1.19 -0.73; Al -0.02 0.01 -2.51; Al 2.03 -1.17 0.93; Al -0.02 2.35 0.96; Al -2.05 -1.16 0.96; Ni 2.01 -1.16 -1.51; Ni -2.04 -1.15 -1.50; Ni -0.02 2.34 -1.50"}, "the highest saddle, in r²SCAN": {"on a hop in which": "the guest moves 2.73 Å", "guest's nearest atoms' distances, Å": {"Al": [2.32, 2.32, 2.39, 2.39]}, "guest's Bader charge, e": -2.77, "guest's Bader volume, Å³": 31.5, "guest's moment, μB": 0.0, "relaxation volume, Å³": 6.5, "atoms around the guest (x y z from it, Å)": "Al -2.32 -0.01 -0.02; Al 2.32 -0.01 -0.02; Al 0.00 1.45 1.90; Al 0.00 -1.45 -1.90; Ni -2.00 2.26 0.72; Ni 2.01 2.26 0.72; Ni -2.00 -2.29 -0.74; Ni 2.01 -2.29 -0.74; Al 0.00 -1.04 3.05; Al 0.00 1.02 -3.07; Al 0.00 3.38 -0.02; Al 0.00 -3.41 0.00"}, "path": {"about": "Energies here are r²SCAN's with the quicker settings, over form A, which is the lowest with the final ones. These hops can be repeated without end, and each round advances the guest by 2.0 Å along [1 0 0] on average.", "forms": {"A": {"energy, eV": 0.0, "form": "The guest is on a site of Ni, 0.05 Å from its centre. Empty site: Ni (4.1 Å from the guest)."}, "B": {"energy, eV": 0.67, "form": "The guest is on a site of Ni, 0.09 Å from its centre. Empty or shared sites: Ni (3.9 Å from the guest), Ni (4.1 Å from the guest). An atom of Ni (4.9 Å from the guest) lies off the sites, 2.42 Å from an atom of Al."}, "C": {"energy, eV": 0.04, "form": "The guest is on a site of Ni, 0.03 Å from its centre. Empty site: Ni (4.0 Å from the guest)."}, "D": {"energy, eV": 0.9, "form": "The guest is on a site of Ni, 0.03 Å from its centre. Empty or shared sites: Ni (4.0 Å from the guest), Ni (5.7 Å from the guest). An atom of Ni (6.3 Å from the guest) lies off the sites, 2.46 Å from an atom of Al."}, "E": {"energy, eV": 0.13, "form": "The guest is on a site of Ni, 0.01 Å from its centre. Empty site: Ni (5.8 Å from the guest)."}, "F": {"energy, eV": 0.07, "form": "The guest is on a site of Ni, 0.02 Å from its centre. Empty site: Ni (2.7 Å from the guest)."}}, "hops": [{"from": "A", "to": "B", "in which": "an atom of Ni moves 2.89 Å", "top, eV": 2.5}, {"from": "B", "to": "C", "in which": "an atom of Ni moves 2.9 Å", "top, eV": 2.41}, {"from": "C", "to": "D", "in which": "an atom of Ni moves 2.9 Å", "top, eV": 2.64}, {"from": "D", "to": "E", "in which": "an atom of Ni moves 2.89 Å", "top, eV": 2.54}, {"from": "E", "to": "D", "in which": "an atom of Ni moves 2.89 Å", "top, eV": 2.54}, {"from": "D", "to": "C", "in which": "an atom of Ni moves 2.9 Å", "top, eV": 2.64}, {"from": "C", "to": "F", "in which": "an atom of Ni moves 2.79 Å", "top, eV": 2.6}, {"from": "F", "to": "F", "in which": "the guest moves 2.73 Å", "top, eV": 2.9}, {"from": "F", "to": "C", "in which": "an atom of Ni moves 2.79 Å", "top, eV": 2.6}, {"from": "C", "to": "B", "in which": "an atom of Ni moves 2.9 Å", "top, eV": 2.41}, {"from": "B", "to": "A", "in which": "an atom of Ni moves 2.89 Å", "top, eV": 2.5}]}, "run_times": ["r²SCAN relaxation of the perfect supercell, in our DFT code (90 atoms): 26 s on 16 vCPUs (AMD EPYC).", "r²SCAN single points at the full cutoff, on the fine mesh with a search for lower electronic states, and on the coarse mesh, in our DFT code, 8 runs (89 to 90 atoms): 26 to 38 s each on one H100.", "single points in PBEsol, RPBE, optB86b-vdW, in our DFT code, 4 runs (89 to 90 atoms): 9 to 30 s each on one H100.", "relaxations of a reference crystal or molecule in each functional, in our DFT code, 8 runs (1 to 5 atoms): 6 to 53 s each on 8 vCPUs (AMD EPYC, AMD EPYC 9755).", "a search for forms and paths with the learned potential PET-MAD-S 1.6, which only proposes structures (89 atoms): 896 s on 8 vCPUs (AMD EPYC).", "a stretch of the search for the lowest path, which is many r²SCAN relaxations and elastic bands, in our DFT code (89 atoms): 142 s on one H100.", "a search for single sites' forms with the learned potential PET-MAD-S 1.6, which only proposes structures, 2 runs (89 to 90 atoms): 57 to 301 s each on 4 vCPUs (AMD EPYC, Intel Xeon).", "r²SCAN relaxations of one site, in our DFT code, 2 runs (89 to 90 atoms): 50 to 78 s each on 8 vCPUs (AMD EPYC, AMD EPYC 9755)."]}